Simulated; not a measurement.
{"formula": "MnPd4Pt4", "space_group": "I4/mmm", "property": "optical response and colour of a metal", "method": {"name": "r²SCAN", "program": "dft", "known_error": "In our tests on 21 metals, its reflectance near 633 nm missed the measured one by 4 percentage points in the median, but by 19 to 28 in copper, TiN and AuAl₂, and in an earlier test by 38 in VN."}, "notes": ["The spectrum is that of independent particles, without local fields or spin–orbit coupling. The free electrons' damping isn't calculated, but taken as 0.1 eV. The transitions between bands are smeared by 0.1 eV, and their lifetimes, which would smooth peaks and dips, are left out.", "A reflectance is a flat surface's at normal incidence, and the colour is that of its mirror reflection in daylight. They and ε are means over polarisations. The film is free-standing and has that mean ε, and the sunlight is AM1.5G. The sphere is far smaller than the wavelength, and a value for a range is a mean over photon energy.", "These are the figures of the magnetic order that is given, and can change much with that order. The plasma energy and colour can be far off if the moments are false.", "The lowest plasmon is taken as the first energy at which ε₁ rises through zero with an ε₂ under 2, or under 5 if that zero is sharp.", "The remaining notes are on the crystal's structure and ground state.", "r²SCAN can give a metal moments that are too large, or that the real one lacks, and can choose the wrong order."], "values": {"unscreened_plasma_energy_of_free_electrons_eV": 5.59, "least_unscreened_plasma_energy_over_polarisations_eV": 5.51, "polarisation_of_plasmon_and_onset": "none, as they are those of the mean ε", "lowest_plasmon_eV": null, "interband_onset_eV": null, "reflectance_percent": {"450 nm": 60, "550 nm": 64, "633 nm": 68, "650 nm": 68}, "permittivity_at_633_nm": {"ε1": -12, "ε2": 22}, "interband_ε2": {"0.5 eV": 107, "0.75 eV": 67, "1 eV": 47, "1.25 eV": 37, "1.5 eV": 29, "2 eV": 21, "3 eV": 16, "5 eV": 4.7}, "plasmonic_quality_−ε1/ε2_at_633_nm": 0.56, "colour_CIELAB": {"L*": 84, "a*": 1, "b*": 4, "C*": 4}, "sunlight_absorbed_by_an_opaque_piece_percent": 29, "daylight_through_a_10_nm_film_percent": 20, "width_of_hyperbolic_range_eV": 0.0, "absorption_of_a_small_sphere_in_water_um2_per_um3": {"400 to 700 nm": 14, "700 to 1350 nm": 3.3}, "mean_interband_ε2_from_800_to_2500_nm": 53}, "structure": {"cell": {"a": 8.293, "c": 3.932}, "sites": [["Mn", "2a", 0, 0, 0], ["Pd", "8i", 0.3302, 0, 0], ["Pt", "8h", 0.3358, 0.3358, 0]], "relaxed_in": "r²SCAN", "starting_structure": "a calculated one from the Alexandria database"}, "ground_state": {"method": "r²SCAN", "program": "dft", "energy_above_hull_meV_per_atom": 20, "magnetic_order": "ferromagnetic"}, "notes_on_the_results": {"notes": ["The free electrons' plasma energy is 5.59 eV (5.6 across c and 5.5 along c). The mean ε₁ first rises through zero at 7.68 eV, but with an ε₂ of 2.8 that is too damped to count as a plasmon. With such a loss a zero counts only if its width is under a fifth of its energy, and this one's width is more than that energy. The mean ε has no plasmon up to 24 eV.", "The mean ε₂ of the transitions between bands is already over 1 at 0.3 eV, the lowest energy that is looked at, so no onset is given.", "At 633 nm, depending on the polarisation, it reflects 67% across c and 69% along c, a contrast of 2 points.", "The absorption of a small sphere of it in water has no strong, clear peak between 0.5 and 5 eV, but rises to 111 μm² per μm³ by 5 eV. The sphere's plasmon needs ε₁ near −3.5 and a small ε₂.", "From 7.61 eV to 7.68 eV, ε₁ is negative for one polarisation and positive for another. But to count as hyperbolic it has to be larger in size than ε₂ in both, and no such range is 0.05 eV wide. Within that stretch it comes nearest at 7.67 eV, where ε is −0.02 + 2.7i across c and 0.01 + 2.9i along c."]}, "run_times": {"this_property": ["r²SCAN single point with independent-particle optics (9 atoms, 1,280 k-points, 640-point k-mesh for the optics, 173 bands, k·p interpolation between the k-points, spin-polarised): 99 s on 16 vCPUs (AMD EPYC)."]}}